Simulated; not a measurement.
{"formula": "TbN", "space_group": "Fm-3m", "property": "the elastic constants, and the bulk, shear and Young's moduli", "method": {"name": "small strains, starting from the crystal as relaxed in r²SCAN", "program": "our DFT code", "run_in": "r²SCAN", "as_run": ["Our DFT code strained the relaxed crystal, in r²SCAN."], "in_general": "The cell is strained slightly along each independent direction, its atoms are relaxed, and the elastic constants are read from the stresses, in the ground state's own method and magnetic order. The moduli are Hill's means for a dense polycrystal at 0 K. They say how a perfect crystal gives at first, and nothing of when it yields or breaks. Our DFT code, VASP or ABINIT gives the forces and stresses, and our own scripts fit the constants to them. Outside our DFT code they also relax the atoms, and they correct VASP's stress for its cutoff.", "caveats": ["Our PAW files hold the 4f electrons of Tb in the core, as those of a trivalent ion, so its 4f moments and levels are left out unless a method treats that shell by name."]}, "notes": ["Our DFT code strained the relaxed crystal, in r²SCAN."], "structure": {"cell": {"a": 4.926}, "sites": [["Tb", "4a", 0, 0, 0], ["N", "4b", 0.5, 0.5, 0.5]], "relaxed_in": "r²SCAN", "starting_structure": "a measured one from the Crystallography Open Database"}, "values": {"bulk_modulus_in_GPa": 171, "shear_modulus_in_GPa": 129, "Young's_modulus_in_GPa": 310}, "notes_on_the_results": {"notes": ["Elastic constants in GPa (atoms relaxed under strains of about 1%): C₁₁ = 351, C₁₂ = 81.3, C₄₄ = 126.", "A polycrystal, by Hill's mean: bulk modulus 171 GPa, shear modulus 129 GPa, Young's modulus 310 GPa, Poisson's ratio 0.20."]}, "run_times": {"this_calculation": ["Our DFT code, r²SCAN relaxation in a fixed cell for the elastic constants, 2 runs (2 atoms, 23×23×23 k-mesh, 1 step): 9 to 10 s each on 16 vCPUs (AMD EPYC)."]}}